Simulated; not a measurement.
{"formula": "Mg6Sb2PN", "space_group": "Fm-3m", "property": "relaxed structure and formation energy", "method": {"name": "r²SCAN", "program": "dft", "known_error": "On compounds other than oxides and halides in our tests, it missed measured formation enthalpies by 0.06 eV per atom and volumes by 1.6% on average. Its competing phases and elements may have used one too. Put on one zero, their energies agreed within 0.13 meV per atom in nine of ten, but about one magnetic run in fifty ended in another state."}, "notes": ["A learned potential took the relaxation's first steps, and DFT finished it. No distortion of lower symmetry was looked for, except any that an order of spins or orbitals brings, so the crystal may be unstable against one.", "The values with spin–orbit coupling rest on a further run, with no atom moved. All the others leave it out.", "The hull is built from a list of measured and predicted phases of these elements, in the same method. Most of those were relaxed by a learned potential and then loosely by DFT, which in a few left the potential's cell as it was.", "Our list of phases has no other structure of this formula, so none was compared.", "With spin–orbit coupling a gap in r²SCAN is usually too narrow, so it needn't be nearer the real one than the gap without."], "caution": "Some of these results are doubtful; see the notes after them.", "values": {"formation_energy_eV_per_atom": -0.648, "energy_above_hull_meV_per_atom": 65, "cohesive_energy_eV_per_atom": 3.0, "band_gap_eV": 1.1, "gap_is_direct": true, "least_direct_gap_eV": 1.1, "density_g_per_cm3": 3.73, "volume_Å3_per_atom": 19.32, "magnetic_order": "none", "formation_energy_with_spin_orbit_eV_per_atom": -0.648, "band_gap_with_spin_orbit_eV": 0.96, "least_direct_gap_with_spin_orbit_eV": 0.96, "dimensions_of_bonding": 3, "is_polar": false, "nearest_neighbours_Å": {"Mg–N": 2.12, "Mg–P": 2.47, "Mg–Sb": 3.25}, "neighbours": {"Mg": "1 N at 2.12 Å, 1 P at 2.47 Å (N–Mg–P 180°), 4 Mg at 2.99 Å and 4 Sb at 3.25 Å", "Sb": "12 Mg at 3.25 Å [cuboctahedron]", "P": "6 Mg at 2.47 Å [PMg₆ octahedron]", "N": "6 Mg at 2.12 Å [NMg₆ octahedron]"}, "lowest_mixture_of_other_formulas": [{"formula": "Mg3SbN", "space_group": "Pm-3m", "share_of_atoms": 0.5, "formation_energy_eV_per_atom": -0.757, "structure_is_from": "the Materials Project"}, {"formula": "Mg3P2", "space_group": "Ia-3", "share_of_atoms": 0.25, "formation_energy_eV_per_atom": -0.824, "structure_is_from": "the Materials Project"}, {"formula": "Mg3Sb2", "space_group": "Ia-3", "share_of_atoms": 0.25, "formation_energy_eV_per_atom": -0.517, "structure_is_from": "the Materials Project"}], "energy_above_that_mixture_meV_per_atom": 65}, "structure": {"cell": {"a": 9.176}, "sites": [["Mg", "24e", 0.2693, 0, 0], ["Sb", "8c", 0.25, 0.25, 0.25], ["P", "4a", 0, 0, 0], ["N", "4b", 0.5, 0.5, 0.5]], "relaxed_in": "r²SCAN", "before_relaxation": {"source": "a calculated one from the Alexandria database", "space_group": "Fm-3m", "cell": {"a": 9.24}, "sites": [["Mg", "24e", 0.2691, 0, 0], ["Sb", "8c", 0.25, 0.25, 0.25], ["P", "4a", 0, 0, 0], ["N", "4b", 0.5, 0.5, 0.5]]}}, "notes_on_the_results": {"notes": ["The formation energy is relative to hcp Mg, rhombohedral Sb, black P (measured enthalpies usually start from red P or else from white P, which lies higher) and N₂ molecules.", "The Mg₃Sb₂ in the mixture lies 21 meV per atom below its usual form, which is in space group P-3m1 (COD 1539534).", "No moments survive from a start with parallel spins.", "The band gap is direct, at Γ.", "Without spin–orbit coupling, a narrow gap in r²SCAN of a compound of Sb, Te, Hg or Tl can be too wide as well as too narrow."]}, "run_times": {"relaxation_and_ground_state": ["The learned potential PET-MAD, first guess at the structure, which DFT may not use (10 atoms): 15 s on 4 vCPUs (Intel Xeon).", "r²SCAN single point, 3 runs (10 atoms): from 4 s (3×3×3 k-mesh) to 11 s (4×4×4 k-mesh, spin-polarised) on 4 vCPUs (AMD EPYC), summing to 22 s.", "r²SCAN relaxation (10 atoms, 4×4×4 k-mesh, 5 steps): 10 s on 4 vCPUs (AMD EPYC).", "r²SCAN single point with band energies, 2 runs (10 atoms, 4×4×4 k-mesh): 5 s (bands at 2 k-points) and 9 s (bands at 32 k-points) on 4 vCPUs (AMD EPYC).", "r²SCAN+SOC single point with band energies (10 atoms, 3×3×3 k-mesh, bands at 6 k-points): 11 s on 4 vCPUs (AMD EPYC).", "r²SCAN+SOC single point with band energies (10 atoms, 3×3×3 k-mesh, with a search for the band edges over many further k-points): 6 s on 16 vCPUs (AMD EPYC).", "Together these used 6.4 vCPU-minutes."]}}